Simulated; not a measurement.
{"formula": "Mo3OsBe8", "space_group": "P3m1", "property": "Mössbauer parameters", "of": {"nucleus": "189Os"}, "method": {"name": "r²SCAN", "program": "dft", "known_error": "These runs use's own PAW data, which differ from the ground state's."}, "notes": ["The parameters are for atoms at rest. Velocities are for the γ ray of 36.2 keV. The coupling is eQVzz, for the ground level's tabulated quadrupole moment Q of +860 mb (Stone, IAEA, INDC(NDS)-0833, 2021).", "The isomer shift is against a source of ¹⁸⁹Ir, from the density at the nucleus by a straight line that is fitted to the measured shifts of 5 sites. So few sites, none of them in an alloy, make the known error itself unsure, and three of them are complex ions, which we calculated in salts of our own choice. We haven't compared this nucleus's calculated couplings with measured ones.", "Spin–orbit coupling is left out, which can move the gradients at and beside Os. In our tests it moved some heavy elements' by next to nothing, and Bi's in Bi₂Se₃ by over half."], "values": {"sites": {"Os": {"isomer_shift_mm_per_s": -0.45, "quadrupole_coupling_mm_per_s": -2.62, "Vzz_1e21_V_per_m2": -3.68, "asymmetry": 0, "Vzz_axis": "along c (towards a neighbouring Mo)"}}}, "structure": {"cell": {"a": 4.402, "c": 7.215}, "sites": [["Mo", "1a", 0, 0, 0], ["Mo", "1a", 0, 0, 0.3739], ["Mo", "1b", "1/3", "2/3", 0.5015], ["Os", "1b", "1/3", "2/3", 0.8738], ["Be", "1c", "2/3", "1/3", 0.4417], ["Be", "1c", "2/3", "1/3", 0.9385], ["Be", "3d", 0.4974, 0.5026, 0.1856], ["Be", "3d", 0.836, 0.164, 0.6912]], "relaxed_in": "r²SCAN", "starting_structure": "a guess, made by putting other elements into another crystal's structure, and relaxing or resizing it with learned potentials"}, "ground_state": {"method": "r²SCAN", "program": "dft", "energy_above_hull_meV_per_atom": 0, "magnetic_order": "none"}, "notes_on_the_results": {"notes": ["By Löwdin's projections in the DFT code, Os's d orbitals hold 6.74 electrons, and dxy + dx²−y² − (dxz + dyz)/2 − dz² is −0.02, with z along the axis of Vzz. These counts move charge from anions to cations, so they compare only between sites with like neighbours, and to about 0.03 electron. A positive imbalance makes Vzz more positive, but uneven p orbitals, which aren't counted, often outweigh it."]}, "run_times": {"this_property": ["r²SCAN single point with electric field gradients (12 atoms, 1,944 k-points): 22 s on 4 vCPUs (Intel Xeon).", "r²SCAN single point with electric field gradients on a coarser k-mesh as a check (12 atoms, 847 k-points): 41 s on 4 vCPUs (Intel Xeon).", "r²SCAN single point (12 atoms, 847 k-points): 11 s on 4 vCPUs (AMD EPYC).", "Together these used 4.9 vCPU-minutes."]}}